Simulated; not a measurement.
{"formula": "K3Mn2Cl2F5", "space_group": "I4/mmm", "property": "effective masses", "method": {"name": "r²SCAN+U without spin–orbit coupling or phonons, as the bare bands' conductivity masses, averaged over each edge's carriers at 300 K", "program": "The DFT code and BoltzTraP2 26.3.1"}, "notes": ["A carrier's mass is the harmonic mean over directions.", "The distance to the next band is the least at one k-point, among the states within 0.1 eV of the edge.", "The masses are averaged over magnetic domains.", "The moments are held in their order, which a real crystal may have lost at 300 K. Another order, even of nearly the same energy, can halve or double a heavy mass.", "These masses can depend strongly on the U, and with the same U two codes differed by a quarter in one of our tests. Real carriers in such a crystal may hop as small polarons, which are left out.", "The remaining notes are on the crystal's structure and ground state.", "In our tests on five chlorides and bromides, the gap in r²SCAN with a U was up to 1.5 eV too narrow. We have tested no fluoride, whose gap may be several eV too narrow.", "r²SCAN+U can choose the wrong magnetic order, or give one to a crystal that really has none."], "caution": "Some of these results are doubtful; see the notes after them.", "values": {"electron_mass_mₑ": 0.51, "electron_masses_by_direction_mₑ": {"in the ab plane": 0.52, "along c": 0.49}, "electron_density_of_states_mass_mₑ": 0.5, "effective_density_of_conduction_states_at_300_K_per_cm3": 8.9e+18, "distance_to_the_next_conduction_band_of_its_spin_eV": 0.85, "hole_mass_mₑ": 13, "hole_masses_by_direction_mₑ": {"in the ab plane": 18, "along c": 8.8}, "hole_density_of_states_mass_mₑ": 13, "effective_density_of_valence_states_at_300_K_per_cm3": 1.2e+21, "distance_to_the_next_valence_band_of_its_spin_eV": 0.0}, "structure": {"cell": {"a": 4.272, "c": 23.717}, "sites": [["K", "2a", 0, 0, 0], ["K", "4e", 0, 0, 0.1699], ["Mn", "4e", 0, 0, 0.4123], ["Cl", "4e", 0, 0, 0.3062], ["F", "2b", 0, 0, 0.5], ["F", "8g", 0, 0.5, 0.085]], "relaxed_in": "r²SCAN+U (U = 1.7 eV on Mn)", "starting_structure": "a calculated one from the Alexandria database"}, "ground_state": {"method": "r²SCAN+U", "program": "dft", "energy_above_hull_meV_per_atom": 0, "magnetic_order": "antiferromagnetic"}, "notes_on_the_results": {"notes": ["The magnetic cell is twice as large as the crystal's primitive cell. That folds the bands, so the next band can be the same one, brought from another wavevector."], "on_the_method": {"known_error": "We have no test on magnets or on bands as narrow as its holes', whose masses depend strongly on the functional and the U, and whose real carriers often hop as small polarons."}}, "run_times": {"this_property": ["r²SCAN+U single point with band energies, 6 runs (24 atoms, 100 k-points, spin-polarised): from 13 s (bands at 1 k-point) to 76 s (bands at 320 k-points) on 16 vCPUs (AMD EPYC), summing to 4.7 min.", "BoltzTraP2, band interpolation and Boltzmann transport (24 atoms, 10 bands, 297 irreducible k-points): 4 s on 4 vCPUs (AMD EPYC).", "Together these used 75 vCPU-minutes."]}}